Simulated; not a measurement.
{"formula": "Zn2(BO3)(OH)", "space_group": "P2_1", "property": "Seebeck coefficient against doping and temperature", "of": {"carriers": "electrons"}, "method": {"name": "Boltzmann equation at a constant relaxation time, on r²SCAN's bands with spin–orbit coupling", "program": "The DFT code and BoltzTraP2 26.3.1", "known_error": "In our only tests with gaps over 1 eV in r²SCAN, on three oxides and TiCoSb, whose gaps reach 2.2 eV, it fell short of all 14 measured coefficients, typically by a third."}, "notes": ["BoltzTraP2 interpolated the bands from 470 k-points that symmetry leaves distinct, and misses further points near the edges by about 1 meV.", "Each mass is that of one parabolic band with as many electrons and the same conductivity or Seebeck coefficient.", "The values without an axis are for grains of all orientations side by side. In so low a symmetry the axes are the conductivity's principal ones, which are found anew at each doping and temperature.", "While one sign of carrier conducts, the coefficient depends on how the relaxation time changes with energy, and not on its length. The second set of values has scattering in proportion to the density of states, which in doped crystals missed measurements by more, nearly always falling short, and sometimes had the wrong sign.", "The highest power factor is sought among the dopings of 10¹⁷ to 10²¹ per cm³ that give the coefficient the carriers' own sign, and leave the Fermi level within 0.5 eV of the gap.", "Doping only moves the Fermi level in the static crystal's bands, which is crude at 10²¹ per cm³. Phonon drag and polarons are left out, and whether the crystal can be so doped or so heated isn't calculated.", "The remaining notes are on the crystal's structure and ground state.", "The gap in r²SCAN is typically 20 to 30% too narrow, by our tests."], "caution": "Some of these results are doubtful; see the notes after them.", "values": {"net_doping_per_cm3": [1e+18, 1e+19, 1e+20, 1e+21], "seebeck_coefficient_microvolt_per_K": {"300 K": [-396, -206, -65, null], "600 K": [-486, -291, -119, null], "900 K": [-540, -343, -160, null]}, "seebeck_coefficient_with_scattering_by_density_of_states_microvolt_per_K": {"300 K": [-347, -164, -42, null], "600 K": [-437, -244, -84, null], "900 K": [-490, -294, -118, null]}, "seebeck_coefficient_by_axis_microvolt_per_K": {"best conducting": {"300 K": [-396, -205, -65, null], "600 K": [-486, -290, -119, null], "900 K": [-539, -343, -160, null]}, "second": {"300 K": [-396, -206, -64, null], "600 K": [-485, -290, -118, null], "900 K": [-539, -342, -159, null]}, "third": {"300 K": [-396, -206, -66, null], "600 K": [-487, -292, -120, null], "900 K": [-541, -344, -161, null]}}, "conductivity_over_relaxation_time_1e18_per_ohm_m_s": {"300 K": [0.059, 0.59, 5.7, null], "600 K": [0.058, 0.58, 5.6, null], "900 K": [0.057, 0.56, 5.5, null]}, "conductivity_over_relaxation_time_by_axis_1e18_per_ohm_m_s": {"best conducting": {"300 K": [0.06, 0.6, 5.7, null], "600 K": [0.059, 0.58, 5.7, null], "900 K": [0.057, 0.57, 5.6, null]}, "second": {"300 K": [0.06, 0.6, 5.7, null], "600 K": [0.059, 0.58, 5.6, null], "900 K": [0.057, 0.57, 5.5, null]}, "third": {"300 K": [0.058, 0.57, 5.5, null], "600 K": [0.056, 0.56, 5.5, null], "900 K": [0.055, 0.55, 5.4, null]}}, "fermi_level_above_the_conduction_band_bottom_eV": {"300 K": [-0.05, 0.02, 0.16, null], "600 K": [-0.16, -0.04, 0.15, null], "900 K": [-0.29, -0.11, 0.12, null]}, "conductivity_mass_in_electron_masses": {"300 K": [0.47, 0.48, 0.5, null], "600 K": [0.49, 0.49, 0.5, null], "900 K": [0.5, 0.5, 0.51, null]}, "seebeck_mass_in_electron_masses": {"300 K": [0.47, 0.47, 0.48, null], "600 K": [0.47, 0.47, 0.48, null], "900 K": [0.48, 0.48, 0.48, null]}, "highest_power_factor_over_relaxation_time_1e10_W_per_m_K2_s": {"300 K": 2.8, "600 K": 8.0, "900 K": 14}, "doping_at_that_power_factor_per_cm3": {"300 K": 3e+19, "600 K": 8e+19, "900 K": 1e+20}, "seebeck_coefficient_at_that_power_factor_microvolt_per_K": {"300 K": -131, "600 K": -131, "900 K": -134}, "gap_of_these_bands_eV": 3.57}, "structure": {"cell": {"a": 5.668, "b": 4.922, "c": 6.808, "beta": 98.31}, "sites": [["Zn", "2a", 0.0572, 0, 0.1454], ["Zn", "2a", 0.4273, 0.5171, 0.6277], ["H", "2a", 0.0208, 0.6783, 0.5345], ["B", "2a", 0.3268, 0.5021, 0.2078], ["O", "2a", 0.0822, 0.5174, 0.6089], ["O", "2a", 0.1553, 0.6375, 0.0816], ["O", "2a", 0.3456, 0.2243, 0.1922], ["O", "2a", 0.4719, 0.6376, 0.3549]], "relaxed_in": "r²SCAN", "starting_structure": "a calculated one from the Open Quantum Materials Database"}, "ground_state": {"method": "r²SCAN", "program": "dft", "energy_above_hull_meV_per_atom": 9, "magnetic_order": "none"}, "notes_on_the_results": {"notes": ["The bands have a gap of 3.57 eV, against a gap of 3.58 eV without spin–orbit coupling.", "Within 0.3 eV of their bottom, the conduction bands have minima at Γ (one valley).", "A null Seebeck coefficient at one doping is where the Fermi level would lie over 0.5 eV beyond the gap, which wasn't calculated."]}, "run_times": {"this_property": ["r²SCAN+SOC single point with band energies, 3 runs (16 atoms, 48 k-points): from 14 s (bands at 63 k-points) to 85 s (bands at 256 k-points) on 16 vCPUs, summing to 2.3 min.", "BoltzTraP2, band interpolation and Boltzmann transport (16 atoms, 18 bands, 470 irreducible k-points): 10 s on 4 vCPUs (AMD EPYC).", "BoltzTraP2, band interpolation and search for valleys (16 atoms, 18 bands, 470 irreducible k-points): 4 s on 4 vCPUs (AMD EPYC).", "Together these used 38 vCPU-minutes."]}}